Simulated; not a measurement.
{"series": "Defects on In's site in InP, at a charge of 0, as scatterers of heat", "what_changes": "the guest", "about": "These values are gathered from the members' own records, and the series may have further members that aren't given here. A pair of members is compared in the methods that have both. The methods disagree on it if two put it in opposite orders, each by more than any stated margin, and it's otherwise too close to tell if one is within that margin. Signs are counted likewise. A percentage is null where the mean size is within the margin. Agreement between methods doesn't show that they're right.", "quantities": [{"quantity": "the thermal resistivity that 1e20 defects per cm³ add at 300 K, in m K/kW", "methods_and_checks": ["Each value is from VASP's force constants in that method, our T-matrix for one defect, and phono3py's Boltzmann equation, with our own sum over the three lowest branches. HSE06 and PBEsol take part of their force constants from r²SCAN, so the three aren't independent. Scattering by free carriers is left out, and for dopants that give them the measured added resistivity is typically four times r²SCAN's. For other impurities r²SCAN's is typically off by a factor of 1.6, either way. Both missed our pass mark of 1.5. Defects nearly always lower the conductivity, so the tally of signs says little here."], "members": [{"member": "B", "r²SCAN": 22.3, "HSE06": 20.3, "PBEsol": 23.9}, {"member": "C", "note": "In r²SCAN the guest has moved 0.7 Å off the site of the In that it replaces, so it isn't a plain substitution.", "r²SCAN": 29.9, "HSE06": 28.2, "PBEsol": 31.7}, {"member": "Al", "r²SCAN": 13.9, "HSE06": 12.6, "PBEsol": 14.3}, {"member": "Sc", "r²SCAN": 19.6, "HSE06": 18.6, "PBEsol": 25.1}, {"member": "V", "r²SCAN": 13.4, "HSE06": 12.6, "PBEsol": 16.3}, {"member": "Cr", "note": "It's rough in every method, for a reason that its own record gives.", "r²SCAN": 67.3, "HSE06": 84.8, "PBEsol": 65.8}, {"member": "Fe", "r²SCAN": 11.7, "HSE06": 10.4, "PBEsol": 14.8}, {"member": "Ga", "r²SCAN": 9.56, "HSE06": 8.09, "PBEsol": 10.3}, {"member": "As", "r²SCAN": 45.2, "HSE06": 45.5, "PBEsol": 45.7}, {"member": "Y", "r²SCAN": 20.1, "HSE06": 18.4, "PBEsol": 25.5}, {"member": "Nb", "r²SCAN": 9.35, "HSE06": 8.47, "PBEsol": 13.2}, {"member": "Sb", "note": "It's rough in HSE06 and PBEsol, for a reason that its own record gives.", "r²SCAN": 43.6, "HSE06": 42.9, "PBEsol": 44.5}, {"member": "La", "r²SCAN": 32.7, "HSE06": 28.7, "PBEsol": 39.3}, {"member": "Gd", "r²SCAN": 25.2, "HSE06": 23.2, "PBEsol": 30.5}, {"member": "Er", "r²SCAN": 22.5, "HSE06": 21.3, "PBEsol": 27.7}, {"member": "Ta", "r²SCAN": 8.51, "HSE06": 8.06, "PBEsol": 13.7}, {"member": "W", "r²SCAN": 15.9, "HSE06": 14.6}, {"member": "Re", "r²SCAN": 13.2, "HSE06": 10.7, "PBEsol": 16.2}, {"member": "Au", "r²SCAN": 62.8, "HSE06": 71.5, "PBEsol": 50.4}, {"member": "Bi", "r²SCAN": 35.1, "HSE06": 32.7, "PBEsol": 37.6}], "agreement": {"all methods": {"on_each_member's_sign": {"agree": 20, "disagree": 0}, "on_each_pair's_order": {"agree": 180, "disagree": 10}}, "HSE06 against r²SCAN": {"on_each_member's_sign": {"agree": 20, "disagree": 0}, "on_each_pair's_order": {"agree": 187, "disagree": 2, "too_close_to_tell": 1}, "mean_difference": -0.01, "mean_absolute_difference_as_percent_of_the_mean_size": 10.2, "mean_absolute_difference_in_changes_between_members_as_percent_of_their_mean_size": 19.4}, "PBEsol against r²SCAN": {"on_each_member's_sign": {"agree": 19, "disagree": 0}, "on_each_pair's_order": {"agree": 162, "disagree": 9}, "mean_difference": 2.14, "mean_absolute_difference_as_percent_of_the_mean_size": 13.5, "mean_absolute_difference_in_changes_between_members_as_percent_of_their_mean_size": 20.7}}}, {"quantity": "the fall in the conductivity, as a mean over directions, at 300 K with 1e20 defects per cm³, in per cent", "methods_and_checks": ["Each value is from VASP's force constants in that method, our T-matrix for one defect, and phono3py's Boltzmann equation, with our own sum over the three lowest branches. HSE06 and PBEsol take part of their force constants from r²SCAN, so the three aren't independent. Scattering by free carriers is left out, and for dopants that give them the measured added resistivity is typically four times r²SCAN's. For other impurities r²SCAN's is typically off by a factor of 1.6, either way. Both missed our pass mark of 1.5. Defects nearly always lower the conductivity, so the tally of signs says little here."], "members": [{"member": "B", "r²SCAN": 58.5, "HSE06": 58.7, "PBEsol": 55.6}, {"member": "C", "note": "In r²SCAN the guest has moved 0.7 Å off the site of the In that it replaces, so it isn't a plain substitution.", "r²SCAN": 65.5, "HSE06": 66.4, "PBEsol": 62.4}, {"member": "Al", "r²SCAN": 46.9, "HSE06": 46.9, "PBEsol": 42.9}, {"member": "Sc", "r²SCAN": 55.4, "HSE06": 56.6, "PBEsol": 56.8}, {"member": "V", "r²SCAN": 46.0, "HSE06": 46.9, "PBEsol": 46.1}, {"member": "Cr", "note": "It's rough in every method, for a reason that its own record gives.", "r²SCAN": 81.0, "HSE06": 85.6, "PBEsol": 77.5}, {"member": "Fe", "r²SCAN": 42.6, "HSE06": 42.3, "PBEsol": 43.7}, {"member": "Ga", "r²SCAN": 37.7, "HSE06": 36.2, "PBEsol": 35.1}, {"member": "As", "r²SCAN": 74.1, "HSE06": 76.1, "PBEsol": 70.6}, {"member": "Y", "r²SCAN": 56.1, "HSE06": 56.3, "PBEsol": 57.2}, {"member": "Nb", "r²SCAN": 37.2, "HSE06": 37.3, "PBEsol": 40.9}, {"member": "Sb", "note": "It's rough in HSE06 and PBEsol, for a reason that its own record gives.", "r²SCAN": 73.5, "HSE06": 75.1, "PBEsol": 70.0}, {"member": "La", "r²SCAN": 67.5, "HSE06": 66.9, "PBEsol": 67.3}, {"member": "Gd", "r²SCAN": 61.5, "HSE06": 61.9, "PBEsol": 61.5}, {"member": "Er", "r²SCAN": 58.8, "HSE06": 59.9, "PBEsol": 59.2}, {"member": "Ta", "r²SCAN": 35.0, "HSE06": 36.1, "PBEsol": 41.7}, {"member": "W", "r²SCAN": 50.2, "HSE06": 50.7}, {"member": "Re", "r²SCAN": 45.6, "HSE06": 42.8, "PBEsol": 46.0}, {"member": "Au", "r²SCAN": 79.9, "HSE06": 83.4, "PBEsol": 72.5}, {"member": "Bi", "r²SCAN": 69.0, "HSE06": 69.6, "PBEsol": 66.4}], "agreement": {"margin": 1.0, "all methods": {"on_each_member's_sign": {"agree": 20, "disagree": 0}, "on_each_pair's_order": {"agree": 174, "disagree": 4, "too_close_to_tell": 12}}, "HSE06 against r²SCAN": {"on_each_member's_sign": {"agree": 20, "disagree": 0}, "on_each_pair's_order": {"agree": 181, "disagree": 0, "too_close_to_tell": 9}, "mean_difference": 0.685, "mean_absolute_difference_as_percent_of_the_mean_size": 2.1, "mean_absolute_difference_in_changes_between_members_as_percent_of_their_mean_size": 10.1}, "PBEsol against r²SCAN": {"on_each_member's_sign": {"agree": 19, "disagree": 0}, "on_each_pair's_order": {"agree": 157, "disagree": 4, "too_close_to_tell": 10}, "mean_difference": -0.968, "mean_absolute_difference_as_percent_of_the_mean_size": 4.4, "mean_absolute_difference_in_changes_between_members_as_percent_of_their_mean_size": 20.8}}}, {"quantity": "the guest's mean stiffness against being moved alone, as a change in per cent from that of the atom that it replaces", "methods_and_checks": ["Each value is from VASP's force constants in that method, our T-matrix for one defect, and phono3py's Boltzmann equation, with our own sum over the three lowest branches. HSE06 and PBEsol take part of their force constants from r²SCAN, so the three aren't independent. Scattering by free carriers is left out, and for dopants that give them the measured added resistivity is typically four times r²SCAN's. For other impurities r²SCAN's is typically off by a factor of 1.6, either way. Both missed our pass mark of 1.5."], "members": [{"member": "B", "r²SCAN": -2.0, "HSE06": 3.0, "PBEsol": 6.0}, {"member": "C", "note": "In r²SCAN the guest has moved 0.7 Å off the site of the In that it replaces, so it isn't a plain substitution.", "r²SCAN": 41.0, "HSE06": 46.0, "PBEsol": 46.0}, {"member": "Al", "r²SCAN": 5.0, "HSE06": 4.0, "PBEsol": 5.0}, {"member": "Sc", "r²SCAN": 6.0, "HSE06": 4.0, "PBEsol": 5.0}, {"member": "V", "r²SCAN": 24.0, "HSE06": 19.0, "PBEsol": 33.0}, {"member": "Cr", "note": "It's rough in every method, for a reason that its own record gives.", "r²SCAN": 5.0, "HSE06": -2.0, "PBEsol": 20.0}, {"member": "Fe", "r²SCAN": -7.0, "HSE06": -10.0, "PBEsol": 0.0}, {"member": "Ga", "r²SCAN": -5.0, "HSE06": -5.0, "PBEsol": -4.0}, {"member": "As", "r²SCAN": -22.0, "HSE06": -17.0, "PBEsol": -16.0}, {"member": "Y", "r²SCAN": 7.0, "HSE06": 6.0, "PBEsol": 7.0}, {"member": "Nb", "r²SCAN": 47.0, "HSE06": 42.0, "PBEsol": 59.0}, {"member": "Sb", "note": "It's rough in HSE06 and PBEsol, for a reason that its own record gives.", "r²SCAN": -18.0, "HSE06": -15.0, "PBEsol": -14.0}, {"member": "La", "r²SCAN": -7.0, "HSE06": -6.0, "PBEsol": -6.0}, {"member": "Gd", "r²SCAN": 10.0, "HSE06": 8.0, "PBEsol": 10.0}, {"member": "Er", "r²SCAN": 13.0, "HSE06": 11.0, "PBEsol": 13.0}, {"member": "Ta", "r²SCAN": 71.0, "HSE06": 64.0, "PBEsol": 82.0}, {"member": "W", "r²SCAN": 107.0, "HSE06": 104.0}, {"member": "Re", "r²SCAN": 132.0, "HSE06": 127.0, "PBEsol": 148.0}, {"member": "Au", "r²SCAN": -46.0, "HSE06": -48.0, "PBEsol": -34.0}, {"member": "Bi", "r²SCAN": -6.0, "HSE06": -4.0, "PBEsol": -4.0}], "agreement": {"margin": 2.0, "all methods": {"on_each_member's_sign": {"agree": 17, "disagree": 0, "too_close_to_tell": 3}, "on_each_pair's_order": {"agree": 168, "disagree": 10, "too_close_to_tell": 12}}, "HSE06 against r²SCAN": {"on_each_member's_sign": {"agree": 18, "disagree": 0, "too_close_to_tell": 2}, "on_each_pair's_order": {"agree": 171, "disagree": 2, "too_close_to_tell": 17}, "mean_difference": -1.2, "mean_absolute_difference_as_percent_of_the_mean_size": 11.4, "mean_absolute_difference_in_changes_between_members_as_percent_of_their_mean_size": 9.6}, "PBEsol against r²SCAN": {"on_each_member's_sign": {"agree": 17, "disagree": 0, "too_close_to_tell": 2}, "on_each_pair's_order": {"agree": 153, "disagree": 2, "too_close_to_tell": 16}, "mean_difference": 5.68, "mean_absolute_difference_as_percent_of_the_mean_size": 23.2, "mean_absolute_difference_in_changes_between_members_as_percent_of_their_mean_size": 16.2}}}]}